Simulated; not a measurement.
{"formula": "ZrC", "space_group": "Fm-3m", "property": "lattice thermal conductivity", "of": {"temperature_K": 300}, "method": {"name": "the phonons' Boltzmann equation with three-phonon, four-phonon and isotope scattering but none by electrons, and wave-like tunnelling between branches, on forces from r²SCAN", "program": "The DFT code, phono3py 4.13 and FourPhonon 1.3, with our own scripts for the force constants", "known_error": "In our test on six metals, against the lattice's part in published calculations that have the electrons' scattering, three came within 15% and three were about 2 to 4 times too high, and four carbides and nitrides that we checked for their high values were 4 to 9 times too high."}, "notes": ["The conductivity is a mean over directions, for the perfect lattice as it is at 0 K, whether or not that survives to this temperature.", "The force constants were fitted to the forces in 72 randomly displaced supercells, without the long-range forces of Born charges, which need a gap.", "In r²SCAN the crystal has no gap, or one of under 0.1 eV. Heat that electrons carry, which is most of a good metal's, is left out, and so is their scattering of phonons. In our test, InAs, InSb and black phosphorus, whose calculated gaps are under 0.1 eV, came within 13% of their measured conductivities. Cu, TiC and θ-TaN came within 15% of the lattice's part in published calculations that have that scattering, but W was 4 times as high. Al was about 2 to 3.5 times as high as published even without it.", "The strongest bonds set the cubic forces' share, which says little of a loosely held atom.", "The carriers' medians are weighted by the heat that each mode carries, and that of the free path needn't be the product of the other two. These medians follow whichever modes still carry the heat, so more scattering can raise them.", "Branches are counted from the lowest at each wavevector.", "The phonons' mesh has 9,261 wavevectors, and a listed mode's share of the heat is that of all its equivalent wavevectors together. The modes nearest Γ also stand for the longer waves that the mesh misses, so their shares, and those of the lowest frequencies, depend on the mesh.", "The grains' walls are taken to scatter every phonon.", "The heat capacity and the diffusivity too are the vibrations' alone.", "The supercells' electrons are smeared by 0.2 eV, which weakens any anomaly that comes from the Fermi surface.", "Wavevectors q are in the reciprocal axes of the conventional cell."], "structure": {"cell": {"a": 4.711}, "sites": [["Zr", "4a", 0, 0, 0], ["C", "4b", 0.5, 0.5, 0.5]], "relaxed_in": "r²SCAN", "starting_structure": "a measured one from the Crystallography Open Database"}, "values": {"conductivity_W_per_m_K": 58, "isotopically_pure_conductivity_W_per_m_K": 78, "conductivity_in_100_nm_grains_W_per_m_K": 33, "lattice_thermal_diffusivity_mm2_per_s": 24, "isochoric_heat_capacity_MJ_per_m3_K": 2.4, "heat_carriers": {"median_free_path_nm": 66, "median_speed_km_per_s": 3.9, "median_lifetime_ps": 14, "percent_of_heat_capacity_that_carries_half_the_heat": 5.4}, "frequency_below_which_heat_is_carried_cm-1": {"50%": 165, "90%": 279}, "percent_of_heat_by_frequency_cm-1": {"0 to 100": 24, "100 to 200": 45, "200 to 300": 23, "300 to 400": 0, "400 to 500": 3, "500 to 600": 6}, "percent_of_heat_by_branch": {"1": 21, "2": 37, "3": 33, "4": 2, "5": 3, "6": 4}, "modes_that_carry_the_most_heat": [{"branch": 3, "at": "q = (1/21, 1/21, 1/21)", "equivalent_wavevectors": 8, "frequency_cm-1": 47, "speed_km_per_s": 8.0, "lifetime_ps": 160, "percent_of_heat": 4.4}, {"branch": 3, "at": "q = (2/21, 2/21, 0)", "equivalent_wavevectors": 12, "frequency_cm-1": 76, "speed_km_per_s": 7.7, "lifetime_ps": 48, "percent_of_heat": 1.4}, {"branch": 1, "at": "q = (2/21, 0, 0)", "equivalent_wavevectors": 6, "frequency_cm-1": 33, "speed_km_per_s": 4.9, "lifetime_ps": 190, "percent_of_heat": 1.3}, {"branch": 2, "at": "q = (2/21, 0, 0)", "equivalent_wavevectors": 6, "frequency_cm-1": 33, "speed_km_per_s": 4.9, "lifetime_ps": 190, "percent_of_heat": 1.3}, {"branch": 2, "at": "q = (1/21, 1/21, 1/21)", "equivalent_wavevectors": 8, "frequency_cm-1": 30, "speed_km_per_s": 5.0, "lifetime_ps": 110, "percent_of_heat": 1.2}, {"branch": 1, "at": "q = (1/21, 1/21, 1/21)", "equivalent_wavevectors": 8, "frequency_cm-1": 30, "speed_km_per_s": 5.0, "lifetime_ps": 110, "percent_of_heat": 1.2}, {"branch": 3, "at": "q = (1/7, 1/21, 1/21)", "equivalent_wavevectors": 24, "frequency_cm-1": 89, "speed_km_per_s": 7.4, "lifetime_ps": 22, "percent_of_heat": 1.1}, {"branch": 3, "at": "q = (4/21, 4/21, 2/21)", "equivalent_wavevectors": 24, "frequency_cm-1": 154, "speed_km_per_s": 6.9, "lifetime_ps": 28, "percent_of_heat": 1.1}], "heat_capacity_weighted_anharmonic_linewidth_percent_of_frequency": 0.48, "cubic_forces_at_classical_thermal_displacements_percent_of_harmonic": 10, "four_phonon_percent_of_heat_carrying_phonons_scattering": 4, "tunnelling_percent_of_conductivity": 0}, "measured": ["Measured: thermal conductivity 20.6 W/(m K) (ceramic, 298 K, hot-pressed or sintered).", "Measured: thermal conductivity 20.5 W/(m K) (cubic)."], "ground_state": {"method": "r²SCAN", "program": "dft", "energy_above_hull_meV_per_atom": 0, "magnetic_order": "none"}, "notes_on_the_results": {"notes": ["The conductivity would be 5% higher without four-phonon scattering, and 7% lower in the relaxation-time approximation.", "Our own correction for the longest sound waves, which phono3py's mesh samples poorly, gives 5% of the conductivity.", "A separate calculation of its harmonic spectrum, by frozen waves, found no imaginary mode at its own wavevectors."]}, "run_times": {"this_property": ["Drawing of randomly displaced supercells: 1 s on 4 vCPUs (Intel Xeon).", "r²SCAN single point, 72 runs: from 8 s (18 atoms, 75 k-points) to 50 s (30 atoms, 120 k-points) on 16 vCPUs, summing to 20 min.", "r²SCAN single point, 4 runs (18 atoms, 72 k-points): 23 to 30 s each on 4 vCPUs (Intel Xeon), summing to 1.8 min.", "phono3py and FourPhonon, phonon Boltzmann transport with three-phonon scattering and randomly sampled four-phonon processes, after a fit of force constants to given forces (2 atoms, 9,261 three-phonon q-points): 1.9 min on 16 vCPUs (AMD EPYC).", "Together these used 5.9 vCPU-hours."]}}